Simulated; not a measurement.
{"formula": "Ba3PbBi6Se13", "space_group": "P2_1/m", "property": "Bader charges", "method": {"name": "r²SCAN+rVV10, with Bader's analysis of the density", "program": "our DFT code", "known_error": "In our tests on over 100 crystals, our DFT code's and VASP's mean charges of an element differed by 0.01 e in the median, and by about 0.3 e at most, in perchlorates, where our DFT code's match a calculation with all the electrons."}, "notes": ["Sites are numbered by element in the order of the structure's list, and are given only where an element's atoms differ by 0.05 e or more.", "A Bader charge is not an oxidation state: in a salt it's usually smaller, and in an alloy it also counts how the atoms share the space.", "Our own script averages the atoms' charges, and gives any maximum of the density on a bond between two like atoms of a non-metal or metalloid to those atoms.", "The values leave out spin–orbit coupling.", "The remaining notes are on the crystal's structure and ground state.", "The ground state's band edges weren't searched for again with spin–orbit coupling, so its gap with that may be too wide. The ground state's two gaps alone don't show whether spin–orbit coupling has inverted the bands.", "Without spin–orbit coupling, the gap in r²SCAN+rVV10 of a compound of Pb, Bi or Po can be far wider than the real one, as it is in PbTe and Bi₂Te₃.", "With spin–orbit coupling a gap in r²SCAN+rVV10 is usually too narrow, unless the bands are inverted, so it needn't be nearer the real one than the gap without."], "structure": {"cell": {"a": 17.346, "b": 4.274, "c": 18.671, "beta": 90.71}, "sites": [["Ba", "2e", 0.0177, 0.25, 0.3443], ["Ba", "2e", 0.2332, 0.25, 0.1772], ["Ba", "2e", 0.7524, 0.25, 0.2659], ["Pb", "2e", 0.4869, 0.25, 0.2478], ["Bi", "2e", 0.1732, 0.25, 0.5247], ["Bi", "2e", 0.3971, 0.25, 0.979], ["Bi", "2e", 0.4189, 0.25, 0.577], ["Bi", "2e", 0.6717, 0.25, 0.6178], ["Bi", "2e", 0.8109, 0.25, 0.0436], ["Bi", "2e", 0.9905, 0.25, 0.8834], ["Se", "2e", 0.1052, 0.25, 0.0347], ["Se", "2e", 0.1255, 0.25, 0.6645], ["Se", "2e", 0.2235, 0.25, 0.3634], ["Se", "2e", 0.2663, 0.25, 0.8764], ["Se", "2e", 0.3918, 0.25, 0.7211], ["Se", "2e", 0.4604, 0.25, 0.4113], ["Se", "2e", 0.5194, 0.25, 0.0902], ["Se", "2e", 0.6376, 0.25, 0.7598], ["Se", "2e", 0.6893, 0.25, 0.9422], ["Se", "2e", 0.6957, 0.25, 0.4449], ["Se", "2e", 0.8959, 0.25, 0.7669], ["Se", "2e", 0.9211, 0.25, 0.1726], ["Se", "2e", 0.9259, 0.25, 0.5135]], "relaxed_in": "r²SCAN+rVV10", "starting_structure": "a calculated one from the Materials Project"}, "values": {"mean_charges_e": {"Ba": 1.46, "Pb": 0.98, "Bi": 1.13, "Se": -0.93}, "charges_of_unlike_sites_e": {"Bi1": 1.09, "Bi2": 1.2, "Bi3": 1.13, "Bi4": 1.11, "Bi5": 1.14, "Bi6": 1.12, "Se1": -0.96, "Se2": -1.12, "Se3": -0.85, "Se4": -0.92, "Se5": -0.96, "Se6": -0.89, "Se7": -0.82, "Se8": -0.95, "Se9": -0.94, "Se10": -0.93, "Se11": -1.08, "Se12": -0.85, "Se13": -0.87}, "mean_basin_volumes_Å3": {"Ba": 27.0, "Pb": 25.5, "Bi": 24.5, "Se": 33.7}}, "ground_state": {"method": "r²SCAN+rVV10", "program": "our DFT code", "energy_above_hull_meV_per_atom": 0, "magnetic_order": "none"}, "run_times": {"this_property": ["Our DFT code, r²SCAN+rVV10 single point with Bader charges (46 atoms, 32 k-points): 1.8 min on 16 vCPUs (Intel Xeon)."]}}